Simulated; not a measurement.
{"subject": "Diffusion of S in place of Sc, with one Sc vacancy, along the Σ5 (310)[001] symmetric tilt boundary of Al3Sc (L12)", "series": ["Vacancies, alone or with a guest, diffusing along the Σ5 (310)[001] symmetric tilt boundary of Al3Sc (L12), in which the moving element changes", "Diffusion of S in place of Sc, with one Sc vacancy, along grain boundaries of Al3Sc (L12), in which the boundary changes"], "method": "Plane-wave PAW r²SCAN, at a cutoff of 330 eV, with no spin–orbit coupling, zero-point energy, tunnelling or entropy. The periodic cell has 176 sites and one defect, 8.2 Å from its images. Its size is fixed, as are the atoms at its second boundary, 14.6 Å away. The perfect crystal's cell has 108 sites, and meshes that are about as dense. A learned potential proposed the defect's forms and the hops between them, some of several atoms at once, within about 4.5 Å of the boundary. An optimiser of ours then relaxed on r²SCAN's forces the forms that might be lowest, and the forms and saddles of the lowest routes, aiming at 0.03 eV/Å, on 4 k-points and with a Gaussian smearing of 0.25 eV. Those runs had no spin. It passed by those of the host's hops that the potential, corrected by the case's DFT results, put about 0.3 eV or more under their route's top. Hops in which atoms pass from site to site in a ring round the cell, or that take an antisite about half its width from the rest of the defect, were left out. Each relaxed hop was traced from end to end, in steps that move no atom by more than about 1 Å, so a short one may have no points but its ends and its top. No frequencies were calculated. Each energy is a single point on 19 k-points, with a search for lower electronic states, extrapolated from a smearing of 0.15 eV. There the program solves a few k-points and interpolates to the rest, and the search's trials take a coarser mesh. The other methods are such single points on r²SCAN's deciding structures, on 19 k-points, scaled to their own volume of Al3Sc: PBEsol (300 eV, lengths × 0.9961) and RPBE (300 eV, lengths × 1.0128). Lengths, charges and moments are r²SCAN's. A route is a chain of hops that carries S on without end, at least partly along the named direction, and its migration barrier is its highest point over that defect's lowest form. A guest and its vacancy or extra atom travel together, within about half the cell's width, so routes on which they part are left out. Of the host's atoms only Sc was sent from site to site, so forms and routes with antisites weren't sought, though any that turned up count. They could raise or lower the barrier. Each migration barrier counts from the lowest state in its own cell, so where the boundary binds the mover it can have a higher one than the crystal and still carry more.", "known_errors": "In random cases without a gap, a second search, twice as hard and on another potential, changed the easiest direction's value by 0.03 eV on average (2% of the mean value), and by over 0.1 eV in 4 of 32, and the other direction's by 0.02 eV on average (1% of the mean value), and by over 0.1 eV in 3 of 32. In tests, mostly of metals' grain boundaries, a new search in a cell of about twice the area changed the easiest direction's value by 0.15 eV on average (8% of the mean value), and by over 0.1 eV in 7 of 12, and the other direction's by 0.13 eV on average (6% of the mean value), and by over 0.1 eV in 3 of 11. One ordered boundary or interface at 0 K isn't a real one, which is more disordered and has many routes. ", "lab_check": "Too few measurements could be compared to pass or fail our migration barriers in conducting compounds. The mean error of r²SCAN was 1.56 eV for 3 loosely measured activation energies of guests in films of TiN (205% of their size, with all of ours too high). Such measurements disagree widely, and a film may have open gaps between its grains.", "clean_boundary": {"method": "r²SCAN", "crystal": "L12", "sigma": 5, "disorientation_deg": 36.87, "energy_J_m2": 0.948, "excess_volume_A": 0.36, "work_of_separation_J_m2": 2.34, "roomiest_hole_radius_A": 2.33, "roomiest_hole_radius_in_the_bulk_A": 2.04, "repeat_in_coincidence_cells": 1, "found_by": "A search of 14,203 trials on interatomic potentials, ranked by the learned PET-MAD, varied the grains' slide, the boundary's number of atoms and its repeat, at the crystal's composition. r²SCAN relaxed the lowest candidates, and this is the lowest of those that ended soundly, or the simplest that ties with it."}, "doubts": ["At the boundary a lone Sc vacancy's lowest form has antisites in r²SCAN. Those weren't sought systematically beside the guest, so the pair may be only metastable, and its values don't compare with that vacancy's.", "Some of these results are doubtful; see the notes after them."], "in_the_perfect_crystal": [{"defect": "S in place of Sc, with one Sc vacancy", "searched": {"PET-MAD": {"starts": 15, "forms": 45, "paths": 230}, "r²SCAN": {"forms": 9, "paths": 6, "further_tops_looked_at": 7}}, "forms": [{"form": "A", "S": {"neighbours_A": {"Al": [2.33, 2.33, 2.33, 2.34]}, "next_atom_beyond_those_A": 3.15, "Voronoi_volume_A3": 17.6, "from_the_nearest_Sc_site_A": 1.25, "Bader_charge_e": -2.04}, "emptiest_Sc_site_before_it_was_emptied": {"neighbours_A": {"Al": [2.89, 2.89, 2.89, 2.89, 2.89, 2.89, 2.89, 2.89, 2.89, 2.89, 2.89, 2.89]}, "next_atom_beyond_those_A": 4.09, "Voronoi_volume_A3": 17.1}, "nearest_atom_to_that_site_now_A": 2.82, "S_to_that_A": 2.84, "over_the_lowest_form_eV": {"r²SCAN": 0.0}}, {"form": "B", "S": {"neighbours_A": {"Al": [2.34, 2.34, 2.39, 2.46]}, "next_atom_beyond_those_A": 2.76, "Voronoi_volume_A3": 16.8, "from_the_nearest_Sc_site_A": 1.33, "Bader_charge_e": -2.02}, "emptiest_Sc_site_before_it_was_emptied": {"neighbours_A": {"Al": [2.89, 2.89, 2.89, 2.89, 2.89, 2.89, 2.89, 2.89, 2.89, 2.89, 2.89, 2.89]}, "next_atom_beyond_those_A": 4.09, "Voronoi_volume_A3": 17.1}, "nearest_atom_to_that_site_now_A": 2.46, "S_to_that_A": 4.76, "over_the_lowest_form_eV": {"r²SCAN": 0.07}}, {"form": "C", "S": {"neighbours_A": {"Sc": [2.59, 2.83], "Al": [2.69, 2.73, 2.84, 2.89, 3.0, 3.04, 3.09, 3.14, 3.22]}, "next_atom_beyond_those_A": 3.81, "Voronoi_volume_A3": 18.4, "from_the_nearest_Sc_site_A": 2.58, "Bader_charge_e": -1.48}, "antisites": ["Al on Sc, 4.1 Å from the empty site", "S on Al, 2.9 Å from the empty site"], "element_of_the_empty_site": "Sc", "emptiest_Sc_site_before_it_was_emptied": {"neighbours_A": {"Al": [2.89, 2.89, 2.89, 2.89, 2.89, 2.89, 2.89, 2.89, 2.89, 2.89, 2.89, 2.89]}, "next_atom_beyond_those_A": 4.09, "Voronoi_volume_A3": 17.1}, "nearest_atom_to_that_site_now_A": 0.04, "S_to_that_A": 3.2, "host_atoms_well_off_their_sites": 1, "over_the_lowest_form_eV": {"r²SCAN": 0.64}}, {"form": "D", "S": {"neighbours_A": {"Al": [2.29, 2.36, 2.36], "Sc": [2.39]}, "next_atom_beyond_those_A": 3.01, "Voronoi_volume_A3": 17.4, "from_the_nearest_Sc_site_A": 1.16, "Bader_charge_e": -1.89}, "antisites": ["Al on Sc, 5.8 Å from the empty site", "Sc on Al, 2.9 Å from the empty site"], "atoms_between_sites": ["S"], "element_of_the_empty_site": "Sc", "emptiest_Sc_site_before_it_was_emptied": {"neighbours_A": {"Al": [2.89, 2.89, 2.89, 2.89, 2.89, 2.89, 2.89, 2.89, 2.89, 2.89, 2.89, 2.89]}, "next_atom_beyond_those_A": 4.09, "Voronoi_volume_A3": 17.1}, "nearest_atom_to_that_site_now_A": 2.78, "S_to_that_A": 2.95, "host_atoms_well_off_their_sites": 2, "over_the_lowest_form_eV": {"r²SCAN": 2.14}}], "main_hops": [{"hop": 1, "between_forms": ["D", "C"], "atoms_that_move_A": [["Sc", 2.97], ["S", 2.23]], "S_at_the_top": {"neighbours_A": {"Al": [2.35, 2.35, 2.6], "Sc": [2.47]}, "next_atom_beyond_those_A": 3.01, "Voronoi_volume_A3": 17.1, "Bader_charge_e": -1.78}, "top_over_its_two_ends_eV": {"r²SCAN": [0.78, 2.28]}, "top_over_the_lowest_form_eV": {"r²SCAN": 2.92}}], "lowest_route_in_any_direction": {"hops_in_a_repeat": 21, "repeat_A": 4.09, "highest_hop": 1, "migration_barrier_eV": {"r²SCAN": 2.92, "PBEsol": 2.63, "RPBE": 2.46}}}], "at_the_boundary": [{"defect": "S in place of Sc, with one Sc vacancy", "searched": {"PET-MAD": {"starts": 80, "forms": 268, "paths": 997}, "r²SCAN": {"forms": 66, "paths": 32, "further_tops_looked_at": 19}}, "forms": [{"form": "A", "S": {"height_A": 1.63, "neighbours_A": {"Al": [2.46, 2.47, 2.66, 2.67], "Sc": [2.59]}, "next_atom_beyond_those_A": 3.15, "Voronoi_volume_A3": 20.8, "from_the_nearest_Sc_site_A": 1.34}, "emptiest_Sc_site_before_it_was_emptied": {"height_A": 2.2, "neighbours_A": {"Al": [2.85, 2.85, 2.87, 2.87, 2.92, 2.92, 2.92, 2.95, 2.95, 2.95]}, "next_atom_beyond_those_A": 3.42, "Voronoi_volume_A3": 19.0}, "nearest_atom_to_that_site_now_A": 2.39, "S_to_that_A": 2.39, "over_the_lowest_form_eV": {"r²SCAN": 0.0}}, {"form": "B", "S": {"height_A": 2.5, "neighbours_A": {"Al": [2.42, 2.51, 2.51, 2.94, 2.94], "Sc": [2.58, 2.66]}, "next_atom_beyond_those_A": 3.39, "Voronoi_volume_A3": 17.7, "from_the_nearest_Sc_site_A": 1.55}, "emptiest_Sc_site_before_it_was_emptied": {"height_A": 3.66, "neighbours_A": {"Al": [2.85, 2.85, 2.85, 2.85, 2.86, 2.86, 2.88, 2.88, 2.89, 2.91, 2.91], "Sc": [3.39]}, "next_atom_beyond_those_A": 4.02, "Voronoi_volume_A3": 17.4}, "nearest_atom_to_that_site_now_A": 2.55, "S_to_that_A": 4.88, "over_the_lowest_form_eV": {"r²SCAN": 0.04}}, {"form": "C", "S": {"height_A": 0.74, "neighbours_A": {"Al": [2.43, 2.54, 2.58], "Sc": [2.76, 2.77]}, "next_atom_beyond_those_A": 3.19, "Voronoi_volume_A3": 20.3, "from_the_nearest_Sc_site_A": 2.07}, "antisites": ["Al on Sc, 6.5 Å from the empty site"], "atoms_between_sites": ["S"], "element_of_the_empty_site": "Sc", "emptiest_Sc_site_before_it_was_emptied": {"height_A": 0.42, "neighbours_A": {"Al": [2.96, 2.96, 3.0, 3.0, 3.01, 3.01, 3.11, 3.15, 3.15, 3.15, 3.26, 3.26], "Sc": [3.39, 3.42]}, "next_atom_beyond_those_A": 3.98, "Voronoi_volume_A3": 20.9}, "nearest_atom_to_that_site_now_A": 0.27, "S_to_that_A": 6.06, "host_atoms_well_off_their_sites": 1, "over_the_lowest_form_eV": {"r²SCAN": 0.07}}, {"form": "D", "S": {"height_A": 2.49, "neighbours_A": {"Al": [2.42, 2.43, 2.48, 2.7], "Sc": [2.55, 2.69]}, "next_atom_beyond_those_A": 3.27, "Voronoi_volume_A3": 16.2, "from_the_nearest_Sc_site_A": 1.55}, "emptiest_Sc_site_before_it_was_emptied": {"height_A": 2.2, "neighbours_A": {"Al": [2.85, 2.85, 2.87, 2.87, 2.92, 2.92, 2.92, 2.95, 2.95, 2.95]}, "next_atom_beyond_those_A": 3.42, "Voronoi_volume_A3": 19.0}, "nearest_atom_to_that_site_now_A": 1.14, "S_to_that_A": 4.13, "host_atoms_well_off_their_sites": 2, "over_the_lowest_form_eV": {"r²SCAN": 0.6}}, {"form": "E", "S": {"height_A": 1.6, "neighbours_A": {"Al": [2.42, 2.47], "Sc": [2.51, 2.56]}, "next_atom_beyond_those_A": 3.0, "Voronoi_volume_A3": 20.9, "from_the_nearest_Sc_site_A": 1.28}, "antisites": ["Sc on Al, 2.8 Å from the empty site"], "atoms_between_sites": ["Al", "S"], "element_of_the_empty_site": "Sc", "emptiest_Sc_site_before_it_was_emptied": {"height_A": 2.2, "neighbours_A": {"Al": [2.85, 2.85, 2.87, 2.87, 2.92, 2.92, 2.92, 2.95, 2.95, 2.95]}, "next_atom_beyond_those_A": 3.42, "Voronoi_volume_A3": 19.0}, "nearest_atom_to_that_site_now_A": 2.64, "S_to_that_A": 4.57, "host_atoms_well_off_their_sites": 2, "over_the_lowest_form_eV": {"r²SCAN": 1.72}}, {"form": "F", "S": {"height_A": 1.52, "neighbours_A": {"Al": [2.29, 2.53, 2.59, 2.65], "Sc": [2.53, 2.67]}, "next_atom_beyond_those_A": 3.2, "Voronoi_volume_A3": 17.4, "from_the_nearest_Sc_site_A": 1.48}, "emptiest_Sc_site_before_it_was_emptied": {"height_A": 3.66, "neighbours_A": {"Al": [2.85, 2.85, 2.85, 2.85, 2.86, 2.86, 2.88, 2.88, 2.89, 2.91, 2.91], "Sc": [3.39]}, "next_atom_beyond_those_A": 4.02, "Voronoi_volume_A3": 17.4}, "nearest_atom_to_that_site_now_A": 2.39, "S_to_that_A": 7.15, "host_atoms_well_off_their_sites": 1, "over_the_lowest_form_eV": {"r²SCAN": 2.71}}, {"form": "G", "S": {"height_A": 0.62, "neighbours_A": {"Al": [2.41, 2.43, 2.46, 2.73], "Sc": [2.61]}, "next_atom_beyond_those_A": 3.13, "Voronoi_volume_A3": 19.8, "from_the_nearest_Sc_site_A": 1.42}, "antisites": ["Sc on Al, 2.9 Å from the empty site"], "atoms_between_sites": ["Al", "Al", "Al", "S"], "element_of_the_empty_site": "Sc", "emptiest_Sc_site_before_it_was_emptied": {"height_A": 3.66, "neighbours_A": {"Al": [2.85, 2.85, 2.85, 2.85, 2.86, 2.86, 2.88, 2.88, 2.89, 2.91, 2.91], "Sc": [3.39]}, "next_atom_beyond_those_A": 4.02, "Voronoi_volume_A3": 17.4}, "nearest_atom_to_that_site_now_A": 2.65, "S_to_that_A": 6.86, "host_atoms_well_off_their_sites": 2, "over_the_lowest_form_eV": {"r²SCAN": 3.52}}], "main_hops": [{"hop": 1, "between_forms": ["D", "E"], "atoms_that_move_A": [["Sc", 2.85], ["Al", 1.9], ["S", 1.51]], "S_at_the_top": {"height_A": 2.53, "neighbours_A": {"Al": [2.39, 2.48, 2.64], "Sc": [2.5, 2.57]}, "next_atom_beyond_those_A": 3.21, "Voronoi_volume_A3": 19.0}, "top_over_its_two_ends_eV": {"r²SCAN": [1.28, 0.15]}, "top_over_the_lowest_form_eV": {"r²SCAN": 1.87}}, {"hop": 2, "between_forms": ["E", "A"], "atoms_that_move_A": [["Sc", 2.83], ["Al", 2.65]], "Sc_at_the_top": {"height_A": 0.95, "neighbours_A": {"Al": [2.72, 2.76, 2.77, 2.87, 2.92, 3.21, 3.27, 3.3, 3.39], "Sc": [3.09]}, "next_atom_beyond_those_A": 4.04, "Voronoi_volume_A3": 22.5}, "top_over_its_two_ends_eV": {"r²SCAN": [0.5, 2.23]}, "top_over_the_lowest_form_eV": {"r²SCAN": 2.23}}, {"hop": 3, "between_forms": ["one that isn't listed", "one that isn't listed"], "atoms_that_move_A": [["Sc", 3.01], ["Al", 1.72]], "Sc_at_the_top": {"height_A": 2.82, "neighbours_A": {"Al": [2.74, 2.74, 2.75, 2.75, 3.02, 3.06, 3.29], "Sc": [3.27]}, "next_atom_beyond_those_A": 3.53, "Voronoi_volume_A3": 22.1}, "top_over_the_lowest_form_eV": {"r²SCAN": 3.64}}, {"hop": 4, "between_forms": ["G", "F"], "atoms_that_move_A": [["Sc", 2.87], ["S", 1.12], ["Al", 0.95]], "S_at_the_top": {"height_A": 0.35, "neighbours_A": {"Al": [2.44, 2.5, 2.51], "Sc": [2.64, 2.89]}, "next_atom_beyond_those_A": 3.22, "Voronoi_volume_A3": 20.0}, "top_over_its_two_ends_eV": {"r²SCAN": [0.2, 1.01]}, "top_over_the_lowest_form_eV": {"r²SCAN": 3.72}}], "lowest_route_along_[001]": {"hops_in_a_repeat": 7, "repeat_A": {"[001]": 4.09, "[1-30]": 0.0}, "highest_hop": 2, "migration_barrier_eV": {"r²SCAN": 2.23, "PBEsol": 2.05, "RPBE": 1.91}}, "lowest_route_along_[1-30]": {"hops_in_a_repeat": 41, "repeat_A": {"[001]": 4.09, "[1-30]": 12.92}, "highest_hop": 4, "migration_barrier_eV": {"r²SCAN": 3.72, "PBEsol": 3.59, "RPBE": 3.28}}}], "result": {"in the perfect crystal": {"migration_barrier_eV": {"r²SCAN": 2.92, "PBEsol": 2.63, "RPBE": 2.46}}, "along [001]": {"migration_barrier_eV": {"r²SCAN": 2.23, "PBEsol": 2.05, "RPBE": 1.91}}, "along [1-30]": {"migration_barrier_eV": {"r²SCAN": 3.72, "PBEsol": 3.59, "RPBE": 3.28}}, "segregation_energy_eV_negative_if_bound": {"r²SCAN": -1.81, "PBEsol": -1.75, "RPBE": -1.55}, "easiest_top_over_the_lowest_state_in_the_perfect_crystal_eV": {"r²SCAN": 0.42, "PBEsol": 0.3, "RPBE": 0.36}, "easiest_direction_less_the_perfect_crystal_eV": {"r²SCAN": -0.69, "PBEsol": -0.58, "RPBE": -0.55}, "agreement": "The methods agree on the sign. In r²SCAN, PBEsol and RPBE the migration barrier is lower along the boundary. They span 0.14 eV, or 20% of the largest.", "with_the_segregation_energy_counted": {"about": "That difference plus the segregation energy is the change in the activation energy of the flux that this defect carries, while it's dilute and in equilibrium with the perfect crystal. A strongly bound one soon fills its sites, and then gains less. Another defect may carry more.", "easiest_direction_less_the_perfect_crystal_eV": {"r²SCAN": -2.5, "PBEsol": -2.32, "RPBE": -2.1}, "agreement": "The methods agree on the sign. In r²SCAN, PBEsol and RPBE that flux has a lower activation energy along the boundary. They span 0.40 eV, or 16% of the largest."}, "log10_rates": {"about": "The common logarithm of (kT/h) exp(−E/kT), per second, with that migration barrier as E. The prefactor is assumed, and entropies and correlation are left out, so it may be off by a few powers of ten. It's for a defect that is already there.", "at_100_C": {"easiest direction": {"r²SCAN": -17.2, "PBEsol": -14.8, "RPBE": -12.9, "spread": 4.3}, "perfect crystal": {"r²SCAN": -26.5, "PBEsol": -22.6, "RPBE": -20.3, "spread": 6.2}}, "at_400_C": {"easiest direction": {"r²SCAN": -3.5, "PBEsol": -2.2, "RPBE": -1.2, "spread": 2.3}, "perfect crystal": {"r²SCAN": -8.7, "PBEsol": -6.5, "RPBE": -5.3, "spread": 3.4}}}}, "structures": {"of": "S in place of Sc, with one Sc vacancy, at the boundary, relaxed in r²SCAN", "cell_A": [[8.1732, 0.0, 0.0], [4.0866, 12.923, 0.0], [0.0, 0.0, 29.1493]], "boundary_at_z_A": 14.57, "symbols": "Al Al Al Al Al Al Al Al Al Al Al Al Al Al Al Al Al Al Sc Sc Sc Sc Sc Sc Al Al Al Al Al Al Al Al Al Al Al Al Al Al Al Al Al Al Al Al Al Al Al Al Al Al Al Al Al Al Al Al Al Al Al Al Al Al Al Al Al Al Al Al Al Al Al Al Al Al Al Al Al Al Al Al Al Al Al Al Al Al Al Al Al Al Al Al Al Al Al Al Al Al Al Al Al Al Al Al Al Al Al Al Al Al Al Al Al Al Al Al Al Al Al Al Al Al Al Al Al Al Al Al Al Al Al Al Al Al Al Al Al Al Sc Sc Sc Sc Sc Sc Sc Sc Sc Sc Sc Sc Sc Sc Sc Sc Sc Sc Sc Sc Sc Sc Sc Sc Sc Sc Sc Sc Sc Sc Sc Sc Sc Sc Sc Sc S", "lowest_form_A": [[3.06, 8.68, 0.65], [3.06, 2.18, 0.86], [1.02, 6.67, 1.2], [1.02, 0.28, 1.24], [3.06, 4.71, 1.86], [3.06, 8.88, 27.26], [3.06, 2.26, 27.37], [3.06, 12.73, 28.6], [3.06, 6.12, 28.77], [7.15, 8.68, 0.65], [7.15, 2.18, 0.86], [5.11, 6.67, 1.2], [5.11, 0.28, 1.24], [7.15, 4.71, 1.86], [7.15, 8.88, 27.26], [7.15, 2.26, 27.37], [7.15, 12.73, 28.6], [7.15, 6.12, 28.77], [3.06, 11.27, 1.95], [1.02, 10.69, 28.38], [1.02, 3.98, 28.72], [7.15, 11.27, 1.95], [5.11, 10.69, 28.38], [5.11, 3.98, 28.72], [1.02, 9.32, 2.43], [1.02, 2.92, 2.5], [3.07, 0.92, 3.26], [1.02, 11.92, 3.85], [1.02, 5.44, 3.85], [3.06, 9.96, 4.48], [1.02, 8.02, 5.14], [1.02, 1.57, 5.15], [3.06, 6.09, 5.8], [1.02, 10.61, 6.44], [1.02, 4.16, 6.46], [3.06, 2.21, 7.11], [1.02, 0.28, 7.74], [1.03, 6.72, 7.73], [3.06, 11.26, 8.38], [1.04, 9.3, 9.04], [1.02, 2.87, 9.08], [3.06, 7.33, 9.65], [1.02, 11.93, 10.31], [1.08, 5.49, 10.38], [3.06, 3.52, 11.02], [1.03, 1.57, 11.68], [1.0, 8.0, 11.64], [3.06, 12.49, 12.32], [1.13, 4.18, 12.72], [0.96, 10.7, 12.8], [1.0, 0.17, 14.05], [1.24, 6.8, 14.11], [1.01, 4.23, 15.27], [1.08, 10.62, 15.43], [3.06, 6.15, 15.9], [3.06, 12.61, 15.85], [0.95, 8.13, 16.44], [3.06, 3.58, 17.03], [3.06, 10.02, 17.13], [1.01, 11.98, 17.82], [3.06, 1.0, 18.44], [3.06, 7.47, 18.42], [1.02, 2.95, 19.08], [3.06, 4.89, 19.75], [3.06, 11.35, 19.72], [1.02, 6.83, 20.4], [3.06, 2.31, 21.02], [3.06, 8.77, 21.05], [1.02, 10.71, 21.69], [3.06, 12.65, 22.31], [3.06, 6.19, 22.33], [1.02, 1.67, 22.95], [3.06, 3.62, 23.63], [3.06, 10.07, 23.65], [1.02, 5.56, 24.32], [3.07, 1.02, 24.88], [3.07, 7.45, 24.94], [1.02, 9.48, 25.59], [3.06, 11.4, 26.23], [3.06, 4.86, 26.34], [1.02, 0.44, 26.9], [5.11, 9.32, 2.43], [5.11, 2.92, 2.5], [7.15, 0.92, 3.25], [5.11, 11.91, 3.85], [5.11, 5.44, 3.85], [7.15, 9.96, 4.49], [5.11, 8.02, 5.14], [5.11, 1.57, 5.15], [7.15, 6.09, 5.81], [5.11, 10.61, 6.44], [5.11, 4.16, 6.46], [7.15, 2.21, 7.12], [5.11, 0.28, 7.74], [5.1, 6.72, 7.73], [7.15, 11.26, 8.37], [5.09, 9.3, 9.03], [5.1, 2.87, 9.08], [7.15, 7.34, 9.72], [5.11, 11.93, 10.31], [5.05, 5.49, 10.38], [7.15, 3.51, 11.07], [5.1, 1.57, 11.68], [5.12, 8.0, 11.64], [7.15, 12.52, 12.31], [5.0, 4.17, 12.72], [5.16, 10.7, 12.81], [5.13, 0.17, 14.05], [4.89, 6.79, 14.12], [5.12, 4.23, 15.27], [5.05, 10.62, 15.43], [7.15, 6.2, 15.73], [7.15, 12.6, 15.82], [5.18, 8.13, 16.44], [7.15, 3.59, 17.03], [7.15, 10.01, 17.08], [5.12, 11.98, 17.82], [7.15, 0.99, 18.44], [7.15, 7.48, 18.42], [5.11, 2.95, 19.08], [7.15, 4.89, 19.75], [7.15, 11.34, 19.74], [5.11, 6.83, 20.4], [7.15, 2.31, 21.03], [7.15, 8.76, 21.04], [5.11, 10.71, 21.69], [7.15, 12.64, 22.32], [7.15, 6.19, 22.33], [5.11, 1.67, 22.95], [7.15, 3.62, 23.63], [7.15, 10.07, 23.64], [5.11, 5.56, 24.32], [7.15, 1.02, 24.88], [7.15, 7.46, 24.94], [5.11, 9.48, 25.59], [7.15, 11.4, 26.23], [7.15, 4.86, 26.34], [5.11, 0.44, 26.9], [3.06, 7.36, 3.21], [3.07, 3.52, 4.54], [3.06, 12.55, 5.79], [3.06, 8.68, 7.07], [3.06, 4.78, 8.37], [3.06, 0.92, 9.67], [3.06, 9.95, 10.91], [3.06, 2.2, 13.84], [1.02, 1.63, 16.54], [1.01, 5.54, 17.84], [1.02, 9.39, 19.11], [1.02, 0.36, 20.37], [1.02, 4.26, 21.7], [1.02, 8.13, 23.0], [1.02, 12.02, 24.25], [1.02, 2.96, 25.49], [1.02, 6.9, 26.94], [7.15, 7.36, 3.21], [7.15, 3.52, 4.54], [7.15, 12.56, 5.79], [7.15, 8.66, 7.12], [7.15, 4.78, 8.41], [7.15, 0.94, 9.7], [7.15, 9.96, 10.92], [7.15, 6.08, 12.42], [7.15, 2.25, 13.8], [7.15, 8.87, 14.16], [5.1, 1.63, 16.54], [5.12, 5.54, 17.84], [5.11, 9.39, 19.11], [5.11, 0.37, 20.37], [5.11, 4.26, 21.7], [5.11, 8.13, 23.0], [5.11, 12.02, 24.25], [5.11, 2.96, 25.49], [5.11, 6.9, 26.94], [3.06, 8.35, 12.95]], "top_of_the_easiest_route_A": [[3.06, 8.68, 0.65], [3.06, 2.18, 0.86], [1.02, 6.67, 1.2], [1.02, 0.28, 1.24], [3.06, 4.71, 1.86], [3.06, 8.88, 27.26], [3.06, 2.26, 27.37], [3.06, 12.73, 28.6], [3.06, 6.12, 28.77], [7.15, 8.68, 0.65], [7.15, 2.18, 0.86], [5.11, 6.67, 1.2], [5.11, 0.28, 1.24], [7.15, 4.71, 1.86], [7.15, 8.88, 27.26], [7.15, 2.26, 27.37], [7.15, 12.73, 28.6], [7.15, 6.12, 28.77], [3.06, 11.27, 1.95], [1.02, 10.69, 28.38], [1.02, 3.98, 28.72], [7.15, 11.27, 1.95], [5.11, 10.69, 28.38], [5.11, 3.98, 28.72], [1.03, 9.31, 2.43], [1.03, 2.92, 2.5], [3.08, 0.92, 3.26], [1.03, 11.91, 3.85], [1.03, 5.44, 3.85], [3.08, 9.95, 4.49], [1.04, 8.02, 5.15], [1.04, 1.57, 5.15], [3.09, 6.09, 5.82], [1.04, 10.6, 6.43], [1.05, 4.15, 6.46], [3.09, 2.2, 7.12], [1.06, 0.28, 7.73], [1.05, 6.72, 7.77], [3.09, 11.27, 8.34], [1.04, 9.3, 9.03], [1.06, 2.88, 9.1], [3.13, 7.32, 9.81], [1.06, 11.93, 10.33], [1.04, 5.48, 10.45], [3.15, 3.53, 11.04], [1.05, 1.55, 11.67], [1.13, 8.07, 11.57], [3.08, 12.64, 12.26], [1.15, 3.98, 12.71], [1.04, 10.66, 12.83], [0.96, 0.15, 14.05], [3.02, 6.15, 12.59], [0.93, 4.14, 15.28], [1.04, 10.66, 15.48], [2.92, 6.21, 15.59], [3.04, 12.61, 15.89], [0.91, 8.11, 16.28], [3.02, 3.6, 16.97], [3.01, 10.04, 17.16], [0.96, 11.99, 17.86], [3.04, 1.0, 18.46], [3.0, 7.5, 18.34], [0.99, 2.96, 19.08], [3.02, 4.9, 19.72], [3.02, 11.36, 19.74], [0.99, 6.83, 20.38], [3.03, 2.32, 21.02], [3.02, 8.77, 21.05], [0.99, 10.71, 21.69], [3.04, 12.65, 22.32], [3.04, 6.2, 22.32], [1.0, 1.68, 22.96], [3.04, 3.63, 23.63], [3.04, 10.07, 23.65], [1.0, 5.56, 24.32], [3.05, 1.02, 24.89], [3.05, 7.46, 24.94], [1.01, 9.48, 25.59], [3.06, 11.4, 26.23], [3.06, 4.86, 26.34], [1.02, 0.45, 26.9], [5.11, 9.31, 2.43], [5.11, 2.92, 2.5], [7.16, 0.92, 3.25], [5.12, 11.91, 3.85], [5.12, 5.44, 3.85], [7.17, 9.95, 4.49], [5.13, 8.02, 5.14], [5.12, 1.57, 5.15], [7.18, 6.09, 5.81], [5.14, 10.6, 6.44], [5.13, 4.15, 6.46], [7.18, 2.21, 7.1], [5.13, 0.28, 7.73], [5.15, 6.71, 7.75], [7.19, 11.24, 8.38], [5.16, 9.28, 9.03], [5.14, 2.87, 9.06], [7.19, 7.29, 9.81], [5.14, 11.92, 10.3], [5.16, 5.46, 10.36], [7.19, 3.58, 11.05], [5.15, 1.61, 11.68], [5.25, 7.92, 11.72], [7.17, 12.51, 12.33], [5.18, 4.22, 12.73], [5.08, 10.67, 12.81], [5.18, 0.14, 14.04], [5.23, 6.69, 14.14], [5.11, 4.2, 15.29], [4.96, 10.67, 15.45], [7.06, 6.22, 15.98], [7.13, 12.56, 15.81], [5.06, 8.18, 16.43], [7.11, 3.57, 17.08], [7.08, 10.01, 17.11], [5.09, 11.98, 17.86], [7.12, 0.99, 18.45], [7.1, 7.49, 18.43], [5.07, 2.96, 19.08], [7.11, 4.9, 19.73], [7.12, 11.35, 19.75], [5.07, 6.83, 20.39], [7.12, 2.32, 21.02], [7.12, 8.77, 21.05], [5.08, 10.71, 21.7], [7.13, 12.65, 22.32], [7.13, 6.2, 22.32], [5.08, 1.68, 22.96], [7.13, 3.63, 23.62], [7.13, 10.07, 23.65], [5.09, 5.56, 24.32], [7.14, 1.02, 24.89], [7.14, 7.46, 24.94], [5.1, 9.48, 25.59], [7.14, 11.4, 26.23], [7.14, 4.86, 26.34], [5.1, 0.45, 26.9], [3.08, 7.36, 3.21], [3.08, 3.52, 4.54], [3.08, 12.55, 5.78], [3.09, 8.66, 7.12], [3.09, 4.78, 8.4], [3.1, 0.91, 9.69], [3.12, 10.02, 10.83], [3.12, 2.12, 13.85], [1.01, 1.61, 16.55], [1.0, 5.56, 17.78], [0.98, 9.39, 19.11], [0.99, 0.37, 20.39], [1.0, 4.26, 21.69], [1.0, 8.13, 23.0], [1.0, 12.03, 24.26], [1.01, 2.96, 25.49], [1.01, 6.9, 26.94], [7.16, 7.36, 3.21], [7.17, 3.52, 4.54], [7.17, 12.54, 5.78], [7.18, 8.65, 7.1], [7.19, 4.77, 8.37], [7.18, 0.94, 9.66], [7.17, 9.96, 10.96], [7.04, 9.08, 14.22], [7.16, 2.27, 13.84], [8.48, 6.41, 13.63], [5.07, 1.62, 16.54], [5.02, 5.56, 17.81], [5.05, 9.4, 19.14], [5.08, 0.38, 20.39], [5.08, 4.26, 21.69], [5.08, 8.13, 23.0], [5.09, 12.03, 24.26], [5.1, 2.96, 25.49], [5.1, 6.9, 26.94], [11.21, 9.45, 13.26]]}, "notes_on_the_results": {"doubts": ["For S in place of Sc, with one Sc vacancy, at the boundary: in this narrow cell it can travel through its periodic image, by a closed row of displaced atoms or by leaving a part of itself behind, which is no lone defect's route. Such forms, and the hops whose proposed paths do so, were set aside. ", "For S in place of Sc, with one Sc vacancy, at the boundary: its route along [001] passes a form with an atom on another element's site, and such routes weren't sought systematically.", "For S in place of Sc, with one Sc vacancy, at the boundary: its route along [1-30] passes a form with an atom on another element's site, and such routes weren't sought systematically.", "For S in place of Sc, with one Sc vacancy, in the perfect crystal: its route in any direction passes a form with an atom on another element's site, and such routes weren't sought systematically.", "In the perfect crystal a lone Sc vacancy's lowest route passes through antisites in r²SCAN. Those weren't sought systematically beside the guest, so the guest's barrier may be too high, and its values don't compare with that vacancy's."]}, "run_times": ["search for forms and paths on the learned potential PET-MAD, 3 runs (107 to 175 atoms): 25 to 16,171 s each on 16 vCPUs (AMD EPYC, Intel Xeon).", "r²SCAN relaxations of forms, paths and saddles in the DFT code, 34 runs (107 to 175 atoms): 9 to 207 s each on one H100.", "force constants on the learned potential PET-MAD, from which DFT's optimiser starts, 28 runs (107 to 175 atoms): 41 to 437 s each on 8 vCPUs (AMD EPYC, Intel Xeon).", "search for forms and paths on the learned potential PET-MAD, 28 runs (107 to 175 atoms): 3 to 4,016 s each on 8 vCPUs (AMD EPYC, Intel Xeon).", "r²SCAN single point, with a search for lower electronic states, in the DFT code, 11 runs (175 atoms): 32 to 53 s each on one H100.", "PBEsol stresses of the perfect crystal, for its lattice, in the DFT code (4 atoms): 5 s on 16 vCPUs (AMD EPYC).", "PBEsol single point, with a search for lower electronic states, in the DFT code, 4 runs (175 atoms): 20 to 33 s each on one H100.", "RPBE stresses of the perfect crystal, for its lattice, in the DFT code (4 atoms): 5 s on 16 vCPUs (AMD EPYC).", "RPBE single point, with a search for lower electronic states, in the DFT code, 4 runs (175 atoms): 20 to 31 s each on one H100.", "r²SCAN single point, with a search for lower electronic states, in the DFT code (176 atoms): 34 s on one H200.", "PBEsol single point, with a search for lower electronic states, in the DFT code (176 atoms): 22 s on one H200.", "RPBE single point, with a search for lower electronic states, in the DFT code (176 atoms): 19 s on one H200.", "r²SCAN relaxations of forms, paths and saddles in the DFT code, 7 runs (107 atoms): 236 to 609 s each on 8 vCPUs (AMD EPYC 9755).", "r²SCAN single point, with a search for lower electronic states, in the DFT code, 6 runs (107 to 108 atoms): 149 to 464 s each on 8 vCPUs (AMD EPYC, AMD EPYC 9755, Intel Xeon).", "PBEsol single point, with a search for lower electronic states, in the DFT code, 3 runs (107 to 108 atoms): 85 to 128 s each on 8 vCPUs (AMD EPYC, AMD EPYC 9755).", "RPBE single point, with a search for lower electronic states, in the DFT code, 3 runs (107 to 108 atoms): 95 to 141 s each on 8 vCPUs (AMD EPYC, AMD EPYC 9755)."]}